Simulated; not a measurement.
{"formula": "Hf2NiPd3", "space_group": "P4mm", "property": "plasma frequency and Fermi velocity", "method": {"name": "r²SCAN", "program": "The DFT code and BoltzTraP2 26.3.1", "known_error": "In our tests on 28 metals, its plasma frequencies missed the measured ones by 13% in the median and were mostly too high, most of all in the magnets Fe and FeSn, at 1.7 and 2.6 times the measured."}, "notes": ["BoltzTraP2 interpolated the bands from 484 irreducible k-points. The sums over the Fermi surface are at 300 K, without spin–orbit coupling. The plasma frequency is Drude's, unscreened. All electrons are taken to have one mean free path λ, which isn't calculated. Correlations that make electrons heavier are left out."], "structure": {"cell": {"a": 3.354, "c": 8.61}, "sites": [["Hf", "1a", 0, 0, 0], ["Hf", "1b", 0.5, 0.5, 0.4839], ["Ni", "1a", 0, 0, 0.3327], ["Pd", "1a", 0, 0, 0.649], ["Pd", "1b", 0.5, 0.5, 0.167], ["Pd", "1b", 0.5, 0.5, 0.8354]], "relaxed_in": "r²SCAN", "starting_structure": "a calculated one from the Open Quantum Materials Database"}, "values": {"plasma_frequency_eV": 4.36, "rms_fermi_velocity_1e5_m_per_s": 4.27, "resistivity_times_mean_free_path_1e-16_ohm_m2": 12.1, "lowest_plasma_frequency_eV": 3.32, "highest_plasma_frequency_eV": 4.8, "resistivity_times_mean_free_path_along_best_axis_1e-16_ohm_m2": 10.3, "resistivity_times_mean_free_path_along_worst_axis_1e-16_ohm_m2": 18.5}, "ground_state": {"method": "r²SCAN", "program": "dft", "energy_above_hull_meV_per_atom": 66, "magnetic_order": "none"}, "notes_on_the_results": {"notes": ["The plasma frequency is 4.80 eV in the ab plane and 3.32 along c, with a root mean square of 4.36. On their own k-mesh, these sums have 0.65 states per eV and atom at the Fermi level.", "The resistivity times λ is 10.3 × 10⁻¹⁶ Ω m² in the ab plane and 18.5 along c, with a harmonic mean of 12.1."]}, "run_times": {"this_property": ["r²SCAN single point with band energies, 4 runs (6 atoms, 432 k-points): from 20 s (bands at 84 k-points) to 47 s (bands at 320 k-points) on 4 vCPUs (Intel Xeon), summing to 2.2 min.", "r²SCAN single point with band energies (6 atoms, 432 k-points, bands at 484 k-points): 17 s on 16 vCPUs (AMD EPYC).", "BoltzTraP2, band interpolation and Boltzmann transport, 3 runs (6 atoms, 4 bands): from 5 s (84 irreducible k-points) to 8 s (484 irreducible k-points) on 4 vCPUs (AMD EPYC), summing to 19 s.", "Together these used 15 vCPU-minutes."]}}